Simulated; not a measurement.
{"formula": "Ca3Ta4O12F2", "space_group": "R-3m", "property": "large polarons", "method": {"name": "r²SCAN, by Fröhlich's model and Feynman's solution of it, from the band masses, the Born charges and the vibrations at Γ", "program": "dft", "known_error": "In our tests on six simple semiconductors and halides, the electrons' coupling lay within 20% of the value that follows from measurements in five (listed by Devreese, arXiv:cond-mat/0004497) and was half of it in CuCl (whose measured phonon we took from memory), and holes, edges of d or f bands and compounds of Pb, Bi or Po weren't tested."}, "notes": ["Spin–orbit coupling is left out. Where an edge is made of the levels of Ta, other than s levels, it can change that carrier's mass severalfold, and the other values change with the mass.", "Masses are in electron masses, at the polar phonons' energy from each band edge, and α is the Fröhlich coupling. The model leaves out short-range forces, which can trap a carrier whatever its α.", "Here k is in the reciprocal vectors of the cell that is given.", "The remaining notes are on the crystal's structure and ground state.", "In a wide-gap oxide of Ti, V, Nb, Ta, Mo or W, the gap in r²SCAN is typically 0 to 15% below the measured edge of absorption, by our tests."], "caution": "Some of these results are doubtful; see the notes after them.", "values": {"electron_frohlich_coupling": null, "electron_polaron_binding_meV": null, "electron_polaron_mass_m_e": null, "hole_frohlich_coupling": null, "hole_polaron_binding_meV": null, "hole_polaron_mass_m_e": null, "mean_longitudinal_polar_phonon_meV": null}, "structure": {"cell": {"a": 7.422, "c": 17.81}, "sites": [["Ca", "9d", 0.5, 0, 0.5], ["Ta", "3b", 0, 0, 0.5], ["Ta", "9e", 0.5, 0, 0], ["O", "18h", 0.1236, 0.8764, 0.6913], ["O", "18h", 0.1302, 0.8698, 0.4415], ["F", "6c", 0, 0, 0.138]], "relaxed_in": "r²SCAN", "starting_structure": "a calculated one from the Materials Project"}, "ground_state": {"method": "r²SCAN", "program": "dft", "energy_above_hull_meV_per_atom": 21, "magnetic_order": "none"}, "notes_on_the_results": {"notes": ["A vibration at Γ is too near zero to tell whether the crystal would distort. It lies at 16i cm⁻¹, and its kinetic energy is 90% Ta.", "ε∞ is 4.14. What follows is for the undistorted crystal, and leaves out any vibration that stays imaginary with the long wave's own field. By the others, 1/ε∞ − 1/ε₀, as a mean over directions, is 0.231. The longitudinal polar modes that screen most lie between 27 and 97 meV. One mean stands for them only roughly. Of all this, only ε∞ counts as a value.", "Electrons, at Γ: the conductivity mass is 0.83, and α uses ⟨√m⟩² = 0.83, over 2 bands. Summed over the polar modes, α is 2.95, and with a mean phonon of 74 meV the length √(ħ/2mω) is 7.9 Å. The polaron is bound by 228 meV, and its mass is 1.6. The bands' mixing, which is left out, would make the polaron heavier. None of these numbers for the electrons counts as a value, since the crystal may distort.", "Holes, at a point near k = (0.34, 0.34, 0): the conductivity mass is 2.7, and α uses ⟨√m⟩² = 3.5. Summed over the polar modes, α is 6.08, and with a mean phonon of 74 meV the length √(ħ/2mω) is 3.8 Å. The polaron is bound by 505 meV, and its mass is 130. With the band's anisotropy, the coupling is taken to add to the polaron's mass as α = 8.58 would in a round band. By direction and band, the masses run from about 1.5 to 29 or more, so one mass stands for them only roughly. The polaron's binding and mass are unsure, since so strongly coupled a carrier may well trap itself and hop, which a large polaron's model doesn't describe. None of these numbers for the holes counts as a value, since the crystal may distort.", "The remaining notes are on the crystal's structure and ground state.", "Another structure of this formula, one from the Materials Project in space group P4_332, lies 18 meV per atom below the crystal."]}, "run_times": {"this_property": ["r²SCAN DFPT Γ-point phonons, permittivity and Born charges with their ground state (21 atoms, 50 k-points, further k-points of its own for the field's response): 2.5 min on 4 vCPUs (Intel Xeon 6975P-C).", "r²SCAN single point with band energies, 2 runs (21 atoms, 50 k-points): 9 s (bands at 56 k-points) and 37 s (bands at 197 k-points) on 16 vCPUs.", "r²SCAN single point with band energies (21 atoms, 50 k-points, bands at 1 k-point): 17 s on 4 vCPUs (Intel Xeon).", "Together these used 23 vCPU-minutes."]}}